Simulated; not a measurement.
{"formula": "BaRh2In5", "space_group": "Immm", "property": "surface energy and work function", "of": {"face": "(0 1 1)", "termination": "half a plane of Ba, with In at 0.93 Å beneath it as cut"}, "method": {"name": "r²SCAN on a slab", "program": "dft", "known_error": "In our r²SCAN tests, work functions were 0.2 eV too low on average and up to 0.7 (37 faces of 16 crystals), and five elements' mean surface energies within 21% of measurement; compounds' are untested."}, "notes": ["The surface stress is rough: in our test on one face of a metal, it went from 0.8 to 1.9 N/m with the mesh and the thickness.", "The cut leaves half of one plane on each side, and a face that ends in a whole plane can have very different values.", "The slab is bare and stoichiometric. A learned potential (PET-OMat) chose its cut and starting positions, from which r²SCAN relaxed it. A reconstruction may have been missed, and no other thickness was tried."], "caution": "Some of these results are doubtful; see the notes after them.", "values": {"surface_energy_J_per_m2": 0.88, "work_function_eV": 2.79, "tensile_surface_stress_averaged_over_directions_N_per_m": 1.0, "outer_atoms_move_out_from_slab_middle_A": {"Ba": -0.28}}, "structure": {"cell": {"a": 4.42, "b": 7.799, "c": 11.217}, "sites": [["Ba", "2a", 0, 0, 0], ["Rh", "4j", 0.5, 0, 0.2708], ["In", "2d", 0.5, 0, 0.5], ["In", "8l", 0, 0.1969, 0.3415]], "relaxed_in": "r²SCAN", "starting_structure": "a calculated one from the Alexandria database", "slab": {"atoms": 32, "thickness_A": 12.8, "surface_cell": {"a": 7.18, "b": 8.84, "gamma": 107.9}}}, "ground_state": {"method": "r²SCAN", "program": "dft", "energy_above_hull_meV_per_atom": 23, "magnetic_order": "none"}, "notes_on_the_results": {"notes": ["Relaxing moves In atoms by up to 2.1 Å, so the values are of a face that has rearranged, and may no longer end as it was cut.", "The cut breaks 23.2 Ba–In (3.69 to 4.13 Å), 6.6 Ba–Rh (3.76 Å), 6.6 In–In (3.13 Å), 6.6 Rh–In (2.68 Å) and 3.3 Ba–Ba (4.42 Å) bonds per nm², for the two new faces together.", "Another cut of this face gives 0.91 J/m², as the mean of its two sides."]}, "run_times": {"this_property": ["The learned potential PET-OMat, first guess at the structure, which DFT may not use (8 atoms): 9 s on 4 vCPUs (AMD EPYC).", "The learned potential PET-OMat, screening and relaxations of candidate slabs, 4 runs (at most 112 atoms): from 40 s (1 face) to 3.9 min (13 faces) on 16 vCPUs (Intel Xeon), summing to 6.1 min.", "r²SCAN relaxation in a fixed cell, 4 runs (cell with vacuum): from 32 s (16 atoms, 81 k-points, 5 steps) to 60 s (32 atoms, 30 k-points, 6 steps) on 16 vCPUs, summing to 2.9 min.", "r²SCAN single point, 8 runs: from 20 s (24 atoms, 65 k-points, cell with vacuum) to 1.8 min (16 atoms, 616 k-points) on 16 vCPUs, summing to 6.5 min.", "Together these used 4.1 vCPU-hours.", "These runs were for 4 cuts of its faces together."]}}